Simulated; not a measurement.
{"formula": "HgGe2S2", "space_group": "R-3m", "property": "band gap", "method": {"name": "HSE06, without phonons or spin–orbit coupling, but for the values that name the coupling", "program": "dft", "known_error": "In our tests on 27 semiconductors to which it gave under 1 eV, HSE06 missed the measured gap by 0.2 eV on average."}, "notes": ["HSE06's band edges were sought on its k-mesh, at points where the ground state's bands lie at or near their edges, and where its own levels pointed to a narrower gap. So a place that symmetry doesn't fix is usually taken from those bands, and is only rough.", "The change that spin–orbit coupling makes to the gap is from HSE06 made self-consistent with it.", "Coordinates of k are in the reciprocal axes of the conventional cell."], "structure": {"cell": {"a": 3.584, "c": 31.254}, "sites": [["Hg", "3a", 0, 0, 0], ["Ge", "6c", 0, 0, 0.1985], ["S", "6c", 0, 0, 0.4283]], "relaxed_in": "r²SCAN+rVV10", "starting_structure": "a calculated one from the Alexandria database"}, "values": {"band_gap_eV": 0.45, "gap_type": "indirect", "valence_top_at": "near k = (0.05, 0.04, 1.47)", "conduction_bottom_at": "zone-boundary point k = (0, 0.5, 1)", "least_direct_gap_eV": 0.92, "least_direct_gap_at": "zone-boundary point k = (0, 0, 1.5)", "band_gap_with_spin_orbit_eV": 0.43, "least_direct_gap_with_spin_orbit_eV": 0.91}, "ground_state": {"method": "r²SCAN+rVV10", "program": "dft", "energy_above_hull_meV_per_atom": 58, "band_gap_eV": 0.29, "band_gap_with_spin_orbit_eV": 0.27, "magnetic_order": "none"}, "run_times": {"this_property": ["HSE06 single point with band energies, 3 runs (5 atoms): from 7 s (49 k-points, bands at 3 k-points) to 18 s (128 k-points, bands at 3 k-points) on 16 vCPUs (Intel Xeon), summing to 36 s.", "HSE06+SOC single point with band energies (5 atoms, 49 k-points, bands at 3 k-points): 46 s on 16 vCPUs (Intel Xeon).", "Together these used 22 vCPU-minutes."]}}